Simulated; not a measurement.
{"formula": "Ti2PdAl", "space_group": "P4/mmm", "property": "electric field gradients and quadrupole couplings", "method": {"name": "r²SCAN", "program": "our DFT code", "known_error": "In our tests on 74 crystals, none a known magnet or with a U, 83 quadrupole couplings lay typically 10% from the measured ones, but small ones can be far off, and in four salts with nearly degenerate d orbitals Fe's Mössbauer splittings were mostly 1.6 to 3 times too large."}, "notes": ["The gradients are for atoms at rest. Vzz is the tensor's principal value of largest size. A coupling is the size of eQVzz/h, for the isotope's tabulated quadrupole moment Q (Stone, IAEA, INDC(NDS)-0833, 2021).", "The gradient at Pd is what is left of large parts that cancel. In our repeats of gradients over 0.3 × 10²¹ V/m² that passed our other checks, our DFT code's and VASP's sizes differed by over a quarter at 3 of 36 sites of Pd and 12 of 55 of Pt.", "The gradients are those of the magnetic state, whose order, uneven filling of the orbitals or slight distortion can give a site a gradient or an asymmetry that the structure's symmetry forbids. Where it makes a site's atoms differ, the largest is given. An NQR line leaves out the hyperfine field of that order, which would split it.", "The remaining notes are on the crystal's structure and ground state.", "r²SCAN can give a metal moments that are too large, or that the real one lacks, and can choose the wrong order."], "caution": "Some of these results are doubtful; see the notes after them.", "values": {"sites": {"Ti": {"Vzz_1e21_V_per_m2": 0.22, "asymmetry": 0.14, "isotope": "49Ti", "quadrupole_coupling_size_MHz": 1.29, "highest_NQR_line_MHz": 0.276}, "Pd": {"Vzz_1e21_V_per_m2": -6.71, "asymmetry": 0.0, "isotope": "105Pd", "quadrupole_coupling_size_MHz": 107, "highest_NQR_line_MHz": 32.1}, "Al": {"Vzz_1e21_V_per_m2": -1.8, "asymmetry": 0.0, "Vzz_axis": "along c", "isotope": "27Al", "quadrupole_coupling_size_MHz": 6.38, "highest_NQR_line_MHz": 1.91}}}, "structure": {"cell": {"a": 3.888, "c": 4.165}, "sites": [["Ti", "2e", 0, 0.5, 0.5], ["Pd", "1a", 0, 0, 0], ["Al", "1c", 0.5, 0.5, 0]], "relaxed_in": "r²SCAN", "starting_structure": "a calculated one from the Alexandria database"}, "ground_state": {"method": "r²SCAN", "program": "our DFT code", "energy_above_hull_meV_per_atom": 6, "magnetic_order": "antiferromagnetic"}, "notes_on_the_results": {"notes": ["By Löwdin's projections, Al's p orbital along the axis of Vzz holds 0.96 electrons, and the two across it 0.85 each on average. These counts move charge from anions to cations, so they compare only between sites with like neighbours, and to about 0.03 electron. In our tests an imbalance of under 0.2 electron followed the gradient poorly.", "At Ti and Pd, a coarser mesh of k-points may change the gradient by up to a quarter, or by 0.04 × 10²¹ V/m² where it is small."]}, "run_times": {"this_property": ["Our DFT code, r²SCAN single point with electric field gradients, 2 runs (8 atoms, spin-polarised): 29 s (1,440 k-points) and 32 s (3,150 k-points) on 16 vCPUs (AMD EPYC).", "Our DFT code, r²SCAN single point (8 atoms, 1,728 k-points, spin-polarised): 23 s on 16 vCPUs (AMD EPYC).", "Together these used 22 vCPU-minutes."]}}